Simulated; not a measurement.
{"formula": "Sr2LaAg6", "space_group": "P6/mmm", "property": "optical response and colour of a metal", "method": {"name": "r²SCAN", "program": "dft", "known_error": "In our tests on 21 metals, its reflectance near 633 nm missed the measured one by 4 percentage points in the median, but by 19 to 28 in copper, TiN and AuAl₂, and in an earlier test by 38 in VN."}, "notes": ["The spectrum is that of independent particles, without local fields or spin–orbit coupling. The free electrons' damping isn't calculated, but taken as 0.1 eV. The transitions between bands are smeared by 0.1 eV, and their lifetimes, which would smooth peaks and dips, are left out.", "A reflectance is a flat surface's at normal incidence, and the colour is that of its mirror reflection in daylight. They and ε are means over polarisations. The film is free-standing and has that mean ε, and the sunlight is AM1.5G. The sphere is far smaller than the wavelength, and a value for a range is a mean over photon energy.", "r²SCAN puts the filled d bands of Ag too high, so any transitions from them begin too low, in a true metal by some tenths of an eV. r²SCAN misplaces the f levels of La, so the transitions from or to them are unreliable.", "The lowest plasmon is taken as the first energy at which ε₁ rises through zero with an ε₂ under 2, or under 5 if that zero is sharp. The strongest peak of energy loss can lie far higher. Over 8 eV ε₁ often grazes zero, so the plasmon can be many eV wide, and another zero could have counted. Its energy hasn't been tested against measurement."], "structure": {"cell": {"a": 8.27, "c": 3.944}, "sites": [["Sr", "2c", "1/3", "2/3", 0], ["La", "1a", 0, 0, 0], ["Ag", "6k", 0.332, 0, 0.5]], "relaxed_in": "r²SCAN", "starting_structure": "a calculated one from the Alexandria database"}, "values": {"unscreened_plasma_energy_of_free_electrons_eV": 3.83, "least_unscreened_plasma_energy_over_polarisations_eV": 3.23, "polarisation_of_plasmon_and_onset": "across c", "lowest_plasmon_eV": 8.56, "interband_onset_eV": null, "reflectance_percent": {"450 nm": 53, "550 nm": 62, "633 nm": 64, "650 nm": 63}, "permittivity_at_633_nm": {"ε1": -9.1, "ε2": 13}, "interband_ε2": {"0.5 eV": 56, "0.75 eV": 30, "1 eV": 23, "1.25 eV": 21, "1.5 eV": 15, "2 eV": 12, "3 eV": 5.3, "5 eV": 4.1}, "plasmonic_quality_−ε1/ε2_at_633_nm": 0.73, "colour_CIELAB": {"L*": 83, "a*": -2, "b*": 8, "C*": 8}, "sunlight_absorbed_by_an_opaque_piece_percent": 35, "daylight_through_a_10_nm_film_percent": 39, "width_of_hyperbolic_range_eV": 0.0, "absorption_of_a_small_sphere_in_water_um2_per_um3": {"400 to 700 nm": 34, "700 to 1350 nm": 6.8}, "mean_interband_ε2_from_800_to_2500_nm": 26}, "ground_state": {"method": "r²SCAN", "program": "dft", "energy_above_hull_meV_per_atom": 22, "magnetic_order": "none"}, "notes_on_the_results": {"notes": ["The free electrons' plasma energy is 3.83 eV (4.1 across c and 3.2 along c). The plasmon is given for light polarised across c, where the crystal conducts best. That polarisation's ε₁ first rises through zero at 4.05 eV, but with an ε₂ of 2.9 that is too damped to count as a plasmon. With such a loss a zero counts only if its width is under a fifth of its energy, and this one's width is 1.75 eV. The lowest zero that is sharp, or has little loss, is the plasmon at 8.56 eV. By axis, the lowest plasmons are: none under 8 eV (a zero at 4.05 eV is too damped) across c and 4.14 eV along c.", "Up to 8 eV, the mean ε₂ of the transitions between bands has a local peak of 4.2 at 4.7 eV. For light polarised across c, the ε₂ of the transitions between bands is already over 1 at 0.3 eV, the lowest energy that is looked at, so no onset is given. A clear window, in which it stays under 1 just above the plasmon, is looked for only where the plasmon lies under 5 eV.", "At 633 nm, by axis, ε is −11 + 13i across c and −5.6 + 11i along c. Depending on the polarisation, it reflects 67% across c and 57% along c, a contrast of 10 points.", "Between 0.5 and 5 eV, a small sphere of it in water absorbs with its most prominent peak at 3.60 eV, where its cross-section for each volume is 86 μm² per μm³ and ε is −1.7 + 3.0i. The sphere's plasmon needs ε₁ near −3.5 and a small ε₂.", "From 4.91 eV to 5.28 eV, ε₁ is negative for one polarisation and positive for another, and that is the widest of several such stretches. But to count as hyperbolic it has to be larger in size than ε₂ in both, and no such range is 0.05 eV wide. Within that stretch it comes nearest at 5.20 eV, where ε is 0.12 + 4.1i across c and −0.10 + 3.9i along c."]}, "run_times": {"this_property": ["r²SCAN single point with independent-particle optics (9 atoms, 297 k-points, 161 bands, k·p interpolation between the k-points): 90 s on 4 vCPUs (AMD EPYC)."]}}